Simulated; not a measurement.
{"formula": "LiB2N2H11", "space_group": "P2_1/c", "property": "Seebeck coefficient against doping and temperature", "of": {"carriers": "electrons"}, "method": {"name": "Boltzmann equation at a constant relaxation time, on HSE06's bands with spin–orbit coupling, as our own script fitted them to its levels and r²SCAN's", "program": "The DFT code and BoltzTraP2 26.3.1", "known_error": "In our only tests with gaps over 1 eV in r²SCAN, on three oxides and TiCoSb, whose gaps reach 2.2 eV, it fell short of all 14 measured coefficients, typically by a third. Our checks add no k-points between the lines that a note describes, so a value can occasionally be off by several times what they show, above all where many bands cross near an edge, as in a supercell."}, "notes": ["Each mass is that of one parabolic band with as many electrons and the same conductivity or Seebeck coefficient.", "The values without an axis are for grains of all orientations side by side. In so low a symmetry the axes are the conductivity's principal ones, which are found anew at each doping and temperature.", "While one sign of carrier conducts, the coefficient depends on how the relaxation time changes with energy, and not on its length. The second set of values has scattering in proportion to the density of states, which in doped crystals missed measurements by more, nearly always falling short, and sometimes had the wrong sign.", "The highest power factor is sought among the dopings of 10¹⁷ to 10²¹ per cm³ that give the coefficient the carriers' own sign, and leave the Fermi level within 0.5 eV of the gap.", "Doping only moves the Fermi level in the static crystal's bands, which is crude at 10²¹ per cm³. Phonon drag and polarons are left out, and whether the crystal can be so doped or so heated isn't calculated.", "The remaining notes are on the crystal's structure and ground state.", "The gap in r²SCAN+rVV10 is typically 20 to 30% too narrow, by our tests."], "values": {"net_doping_per_cm3": [1e+18, 1e+19, 1e+20, 1e+21], "seebeck_coefficient_microvolt_per_K": {"300 K": [-613, -416, -232, -79], "600 K": [-708, -510, -314, -129], "900 K": [-750, -551, -353, -160]}, "seebeck_coefficient_with_scattering_by_density_of_states_microvolt_per_K": {"300 K": [-509, -314, -147, -63], "600 K": [-643, -445, -256, -100], "900 K": [-703, -505, -310, -131]}, "seebeck_coefficient_by_axis_microvolt_per_K": {"best conducting": {"300 K": [-609, -413, -231, -78], "600 K": [-708, -510, -314, -129], "900 K": [-751, -553, -355, -162]}, "second": {"300 K": [-615, -418, -234, -78], "600 K": [-705, -507, -311, -122], "900 K": [-741, -543, -345, -148]}, "third": {"300 K": [-615, -418, -228, -83], "600 K": [-712, -514, -318, -141], "900 K": [-761, -563, -366, -177]}}, "conductivity_over_relaxation_time_1e18_per_ohm_m_s": {"300 K": [0.021, 0.21, 2.0, 18], "600 K": [0.018, 0.18, 1.8, 16], "900 K": [0.016, 0.16, 1.6, 15]}, "conductivity_over_relaxation_time_by_axis_1e18_per_ohm_m_s": {"best conducting": {"300 K": [0.025, 0.25, 2.4, 21], "600 K": [0.022, 0.22, 2.2, 20], "900 K": [0.02, 0.2, 2.0, 18]}, "second": {"300 K": [0.024, 0.24, 2.3, 21], "600 K": [0.021, 0.21, 2.1, 19], "900 K": [0.019, 0.19, 1.9, 17]}, "third": {"300 K": [0.013, 0.13, 1.2, 10], "600 K": [0.011, 0.11, 1.1, 10], "900 K": [0.01, 0.1, 1.0, 10]}}, "fermi_level_above_the_conduction_band_bottom_eV": {"300 K": [-0.11, -0.05, 0.02, 0.13], "600 K": [-0.29, -0.17, -0.04, 0.12], "900 K": [-0.49, -0.31, -0.13, 0.09]}, "conductivity_mass_in_electron_masses": {"300 K": [1.4, 1.4, 1.4, 1.6], "600 K": [1.6, 1.6, 1.6, 1.7], "900 K": [1.7, 1.7, 1.7, 1.9]}, "seebeck_mass_in_electron_masses": {"300 K": [2.5, 2.5, 2.7, 2.7], "600 K": [2.6, 2.6, 2.6, 2.5], "900 K": [2.4, 2.4, 2.4, 2.2]}, "highest_power_factor_over_relaxation_time_1e10_W_per_m_K2_s": {"300 K": 14, "600 K": 29, "900 K": 39}, "doping_at_that_power_factor_per_cm3": {"300 K": 4e+20, "600 K": 6e+20, "900 K": 8e+20}, "seebeck_coefficient_at_that_power_factor_microvolt_per_K": {"300 K": -140, "600 K": -164, "900 K": -176}, "gap_of_these_bands_eV": 6.36}, "structure": {"cell": {"a": 6.765, "b": 14.346, "c": 5.021, "beta": 99.48}, "sites": [["Li", "4e", 0.0903, 0.0828, 0.1999], ["B", "4e", 0.0611, 0.587, 0.7746], ["B", "4e", 0.4291, 0.1445, 0.0994], ["N", "4e", 0.0038, 0.6516, 0.9945], ["N", "4e", 0.4554, 0.1237, 0.7967], ["H", "4e", 0.0828, 0.2055, 0.5883], ["H", "4e", 0.0827, 0.0367, 0.821], ["H", "4e", 0.1185, 0.6282, 0.5842], ["H", "4e", 0.129, 0.6834, 0.0942], ["H", "4e", 0.1971, 0.5344, 0.8751], ["H", "4e", 0.2746, 0.1891, 0.0933], ["H", "4e", 0.344, 0.0818, 0.7011], ["H", "4e", 0.4105, 0.5925, 0.7158], ["H", "4e", 0.419, 0.0707, 0.2159], ["H", "4e", 0.4278, 0.6893, 0.2921], ["H", "4e", 0.4528, 0.1842, 0.6884]], "relaxed_in": "r²SCAN+rVV10", "starting_structure": "a calculated one from the Materials Project"}, "ground_state": {"method": "r²SCAN+rVV10", "program": "dft", "energy_above_hull_meV_per_atom": 42, "magnetic_order": "none"}, "notes_on_the_results": {"notes": ["The bands are r²SCAN's, corrected by a fit to HSE06's own levels at 36 k-points. Near the edges the fit misses a point that is left out of it by about 1 meV, on average.", "The bands have a gap of 6.36 eV, against a gap of 5.40 eV in r²SCAN with spin–orbit coupling.", "The sums count the calculated bands' states within 1.2 eV of the band edges, with BoltzTraP2's limit on the Fermi function's argument (fd._FD_XMAX) set to 60. For the second set, our script finds the mean squared velocity at each energy in bins of 0.005 meV, on up to eight randomly shifted k-meshes.", "BoltzTraP2 interpolated the bands from 1,494 k-points that symmetry leaves distinct, and misses further points near the edges by about 1 meV. The crystal's lattice planes lie up to 14.3 Å apart, so each k-point near a band edge was put on a line of 16 across the zone, at right angles to those planes. As a check, the sums were repeated with lines of half as many, and with a Fourier series that is smoother from one line to the next, each time with other random shifts. That changes the given tables of Seebeck coefficients and conductivities by 4% or less, with a coefficient's size taken as at least 86 μV/K and at most 500."]}, "run_times": {"this_property": ["r²SCAN single point, 2 runs (64 atoms): 6 s (20 k-points) and 13 s (80 k-points) on 16 vCPUs (AMD EPYC).", "r²SCAN single point with band energies, 3 runs (64 atoms, 20 k-points): from 10 s (bands at 31 k-points) to 23 s (bands at 64 k-points) on 16 vCPUs (AMD EPYC), summing to 44 s.", "r²SCAN+SOC single point with band energies, 7 runs (64 atoms, 20 k-points): from 18 s (bands at 6 k-points) to 83 s (bands at 91 k-points) on 16 vCPUs, summing to 6.0 min.", "Gaussian-process model of a hybrid's correction to the bands, 3 runs: 2 s each on 4 vCPUs (AMD EPYC), summing to 6 s.", "HSE06+SOC single point with band energies, 2 runs (64 atoms, 10 k-points, light settings): 67 s (bands at 12 k-points) and 83 s (bands at 18 k-points) on 32 vCPUs (AMD EPYC).", "r²SCAN+SOC single point with band energies, 11 runs (64 atoms, 20 k-points): from 2.4 min (bands at 105 k-points) to 7.0 min (bands at 104 k-points) on 16 vCPUs (Intel Xeon), summing to 36 min.", "BoltzTraP2, band interpolation and Boltzmann transport, 3 runs (64 atoms, 11 bands): from 18 s (780 irreducible k-points) to 51 s (1,494 irreducible k-points) on 4 vCPUs (AMD EPYC), summing to 1.8 min.", "Together these used 13 vCPU-hours."]}}